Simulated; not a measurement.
{"formula": "Tl3PbNi2F9", "space_group": "P-3m1", "property": "magnetic ordering temperature, exchange couplings and magnons", "method": {"name": "r²SCAN+U (U = 2.4 eV on Ni) fit to collinear orders' energies, with a classical Monte Carlo", "program": "The DFT code and UppASD 6.0.2", "known_error": "On oxides and fluorides with a U it was mostly too low, and came within a quarter of the measured ordering temperature for 7 of 9 in our first test but only 1 of 11 in a second, where it gave 0.1 to 2 times the measured one, and it was far too high for a ferromagnetic iodide."}, "notes": ["The couplings are from the energies of collinear orders, with the relaxed crystal held. 12 runs were made, in cells of up to 30 atoms. The k-meshes have 18 to 36 points.", "The magnons are from linear spin-wave theory without anisotropy.", "The Curie–Weiss temperature is much rougher than an ordering temperature, and can have the wrong sign where couplings compete.", "A coupling's neighbours are the number of such pairs that an atom of its first site has, on average.", "With the same couplings, quantum spins S would have mean-field and Curie–Weiss temperatures (S + 1)/S times as large as these classical ones.", "With a U the couplings and magnons may still be too strong. Classical spins order too low, which can hide that in the temperature.", "The values leave out spin–orbit coupling.", "The remaining notes are on the crystal's structure and ground state.", "In our tests on five chlorides and bromides, the gap in r²SCAN with a U was up to 1.5 eV too narrow. We have tested no fluoride, whose gap may be several eV too narrow.", "With spin–orbit coupling a gap in r²SCAN+U is usually too narrow, so it needn't be nearer the real one than the gap without.", "r²SCAN+U can choose the wrong magnetic order, or give one to a crystal that really has none."], "caution": "Some of these results are doubtful; see the notes after them.", "structure": {"cell": {"a": 5.964, "c": 7.774}, "sites": [["Tl", "1a", 0, 0, 0], ["Tl", "2d", "1/3", "2/3", 0.2915], ["Pb", "1b", 0, 0, 0.5], ["Ni", "2d", "1/3", "2/3", 0.851], ["F", "3e", 0.5, 0, 0], ["F", "6i", 0.1767, 0.8233, 0.7045]], "relaxed_in": "r²SCAN+U (U = 2.4 eV on Ni)", "starting_structure": "a calculated one from the Alexandria database"}, "values": {"neel_temperature_K": 57, "mean_field_temperature_K": 101, "curie_weiss_temperature_K": -101, "model_keeps_the_order": true, "magnon_bandwidth_meV": 26, "fastest_magnon_speed_km_per_s": 9.6, "slowest_magnon_speed_km_per_s": 7.5, "mean_spins_with_what_they_induce_μB": {"Ni": 2.0}, "chief_couplings": [{"pair": "Ni–Ni", "distance_Å": 4.15, "neighbours": 3, "spins": "opposed", "J_meV": -8.1}, {"pair": "Ni–Ni", "distance_Å": 6.45, "neighbours": 3, "spins": "opposed", "J_meV": -0.5}]}, "ground_state": {"method": "r²SCAN+U", "program": "dft", "energy_above_hull_meV_per_atom": 27, "magnetic_order": "antiferromagnetic"}, "notes_on_the_results": {"notes": ["They are fitted to E = −Σ J e·e over pairs of unit vectors, so a positive J favours parallel spins. There are 5 couplings, out to 7.8 Å, which take in those of longer bonds. Of the couplings, 3 are too small to tell from none, and taken as none. The fit misses the energies by 0.82 meV per spin, where those energies span 26 meV per spin. So large a misfit could hide weak couplings that matter, so the results are rough.", "All of one atom's couplings add up to: Ni +26.1 meV. In such a sum each counts as positive where it favours this order. In the model, parallel spins lie 26 meV per spin above this order, with the structure held.", "In the model this order is stable against every small turn, so no spiral, canting or other order lies lower.", "The remaining notes are on the crystal's structure and ground state.", "In rougher runs, whose k-points may differ, another magnetic order lies only 2.0 meV per Ni above the one that is given, and has a gap in r²SCAN+U that is about 0.3 eV narrower."]}, "run_times": {"this_property": ["r²SCAN+U single point, 2 runs (15 atoms, 36 k-points, spin-polarised): 19 to 26 s each on 4 vCPUs (Intel Xeon).", "r²SCAN+U single point, 10 runs (30 atoms, spin-polarised): from 11 s (36 k-points) to 26 s (18 k-points) on 16 vCPUs (Intel Xeon), summing to 2.4 min.", "UppASD, classical Heisenberg Monte Carlo temperature scan with the model's ground state and spin waves (2 spins and 6 couplings per cell, supercells of some thousands of spins): 15 s on 16 vCPUs (AMD EPYC).", "Together these used 46 vCPU-minutes."]}}